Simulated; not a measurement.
{"formula": "Ca2Bi2O5", "space_group": "P-1", "property": "surface energy and band edges", "of": {"face": "(0 1 0)", "terminations": ["CaBiO, with O at 0.29 Å beneath it as cut", "Bi, with O at 0.40 Å beneath it as cut"]}, "method": {"name": "r²SCAN on a slab", "program": "dft"}, "notes": ["The slab's two sides differ, so its energy and stress are their means, and any pair of numbers is in the order of the terminations.", "The slab is bare and stoichiometric. A learned potential (PET-OMat) chose its cut.", "The values leave out spin–orbit coupling."], "caution": "Some of these results are doubtful; see the notes after them.", "values": {"mean_surface_energy_J_per_m2": null, "ionisation_energy_eV": null, "electron_affinity_eV": null}, "structure": {"cell": {"a": 10.112, "b": 10.165, "c": 10.524, "alpha": 107.45, "beta": 116.87, "gamma": 93.32}, "sites": [["Ca", "2i", 0.0232, 0.4407, 0.3368], ["Ca", "2i", 0.071, 0.6709, 0.161], ["Ca", "2i", 0.1552, 0.9101, 0.9771], ["Ca", "2i", 0.2992, 0.2841, 0.1855], ["Ca", "2i", 0.3947, 0.653, 0.4848], ["Ca", "2i", 0.3993, 0.8426, 0.8538], ["Bi", "2i", 0.0727, 0.8116, 0.5341], ["Bi", "2i", 0.189, 0.0734, 0.3326], ["Bi", "2i", 0.2507, 0.1655, 0.8215], ["Bi", "2i", 0.2926, 0.5572, 0.0138], ["Bi", "2i", 0.3484, 0.4248, 0.6478], ["Bi", "2i", 0.4793, 0.9305, 0.3051], ["O", "2i", 0.0248, 0.0636, 0.7223], ["O", "2i", 0.0722, 0.5858, 0.9231], ["O", "2i", 0.1029, 0.1203, 0.1382], ["O", "2i", 0.12, 0.4239, 0.5786], ["O", "2i", 0.1362, 0.769, 0.7366], ["O", "2i", 0.152, 0.6708, 0.4081], ["O", "2i", 0.1949, 0.3403, 0.9668], ["O", "2i", 0.2228, 0.8829, 0.22], ["O", "2i", 0.3015, 0.959, 0.6773], ["O", "2i", 0.3254, 0.4049, 0.4339], ["O", "2i", 0.3315, 0.0897, 0.9968], ["O", "2i", 0.3251, 0.606, 0.232], ["O", "2i", 0.3991, 0.8324, 0.0724], ["O", "2i", 0.4286, 0.1331, 0.3409], ["O", "2i", 0.441, 0.638, 0.7257]], "relaxed_in": "r²SCAN", "starting_structure": "a calculated one from the Materials Project", "slab": {"atoms": 162, "thickness_A": 28.3, "surface_cell": {"a": 10.11, "b": 10.52, "gamma": 63.1}}}, "ground_state": {"method": "r²SCAN", "program": "dft", "energy_above_hull_meV_per_atom": 7, "magnetic_order": "none"}, "notes_on_the_results": {"notes": ["As cut, the slab has an electric field inside, from a polar cut or from charge that passes between its sides, and it wasn't relaxed. Another termination of this face needn't have one. Such a field tilts a slab's levels, and makes its energy depend on its thickness. So its figures are unreliable, and none is given as a value.", "The cut breaks 8.4 Ca–O (2.28 to 2.56 Å) and 2.1 Bi–O (2.23 to 2.25 Å) bonds per nm², besides 2.1 Bi–O (2.72 to 2.95 Å) and 2.1 Ca–O (3.02 to 3.16 Å) contacts, for the two new faces together.", "The remaining notes are on the crystal's structure and ground state.", "Learned potentials relaxed some other structures of this formula and put them higher, and DFT didn't calculate them, so one may still be lower.", "Without spin–orbit coupling, a wide gap in r²SCAN of an oxide of Bi is typically within about 10% of the measured edge of absorption."], "on_the_method": {"known_error": "None applies, since it gives no value."}}, "run_times": {"this_property": ["The learned potential PET-OMat, first guess at the structure, which DFT may not use (54 atoms): 16 s on 4 vCPUs (AMD EPYC).", "The learned potential PET-OMat, screening and relaxations of candidate slabs, 4 runs: from 2.5 min (at most 128 atoms, 1 face) to 13 min (at most 128 atoms, 11 faces) on 16 vCPUs (AMD EPYC), summing to 26 min.", "r²SCAN single point, 16 runs: from 13 s (54 atoms, 12 k-points) to 16 min (162 atoms, 36 k-points, cell with vacuum) on 16 vCPUs (AMD EPYC), summing to 39 min.", "r²SCAN relaxation in a fixed cell, 6 runs (4 k-points, cell with vacuum): from 90 s (108 atoms, 6 steps) to 5.2 min (162 atoms, 10 steps) on 16 vCPUs (AMD EPYC), summing to 17 min.", "r²SCAN single point with band energies, 5 runs: from 19 s (54 atoms, 8 k-points, bands at 1 k-point) to 7.1 min (162 atoms, 4 k-points, bands at 14 k-points, cell with vacuum) on 16 vCPUs (AMD EPYC), summing to 16 min.", "HSE06 single point with band energies (54 atoms, 8 k-points, bands at 2 k-points): 52 s on 32 vCPUs (AMD EPYC).", "HSE06 single point, 2 runs (108 atoms, 4 k-points, cell with vacuum): 2.1 to 2.7 h each on 32 vCPUs (Intel Xeon).", "Together these used 182 vCPU-hours.", "These runs were for 6 cuts of its faces together."]}}